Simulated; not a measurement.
{"formula": "Ca2Pt2Ge3", "space_group": "Cmcm", "property": "Bader charges", "method": {"name": "r²SCAN, with Bader's analysis of the density", "program": "our DFT code", "known_error": "In our tests on over 100 crystals, our DFT code's and VASP's mean charges of an element differed by 0.01 e in the median, and by about 0.3 e at most, in perchlorates, where our DFT code's match a calculation with all the electrons."}, "notes": ["Sites are numbered by element in the order of the structure's list, and are given only where an element's atoms differ by 0.05 e or more.", "A Bader charge is not an oxidation state: in a salt it's usually smaller, and in an alloy it also counts how the atoms share the space.", "Our own script averages the atoms' charges, and gives any maximum of the density on a bond between two like atoms of a non-metal or metalloid to those atoms.", "Electrons between the atoms, as in an electride, count as an atom's unless the density has a maximum there.", "The values leave out spin–orbit coupling."], "structure": {"cell": {"a": 4.267, "b": 17.901, "c": 7.143}, "sites": [["Ca", "4c", 0, 0.0625, 0.25], ["Ca", "4c", 0, 0.8445, 0.25], ["Pt", "8f", 0, 0.3093, 0.5502], ["Ge", "4c", 0, 0.2305, 0.25], ["Ge", "8f", 0, 0.4392, 0.0748]], "relaxed_in": "r²SCAN", "starting_structure": "a calculated one from the Alexandria database"}, "values": {"mean_charges_e": {"Ca": 1.39, "Pt": -0.93, "Ge": -0.3}, "charges_of_unlike_sites_e": {"Ca1": 1.42, "Ca2": 1.37, "Ge1": 0.26, "Ge2": -0.59}, "mean_basin_volumes_Å3": {"Ca": 13.2, "Pt": 23.2, "Ge": 21.2}}, "ground_state": {"method": "r²SCAN", "program": "our DFT code", "energy_above_hull_meV_per_atom": 72, "magnetic_order": "none"}, "run_times": {"this_property": ["Our DFT code, r²SCAN single point with Bader charges (14 atoms, 360 k-points): 38 s on 16 vCPUs (Intel Xeon)."]}}